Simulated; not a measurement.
{"formula": "NaCrTi2O6", "space_group": "C2/c", "property": "magnetic ground state among collinear orders", "method": {"name": "r²SCAN+U (U = 1 eV on Cr and 1.4 eV on Ti)", "program": "dft", "known_error": "On oxides and halides with a U in our tests, it told rightly whether a magnet has a net moment or is an antiferromagnet in 158 of 184, missed measured ordered moments by 0.3 μB on average, and gave an order to 10 of 11 that really have none. Its competing phases and elements may have used any of our builds. Put on one zero, their energies agreed within 0.13 meV per atom in nine of ten, but about one magnetic run in fifty ended in another state."}, "notes": ["The moments are spins alone, and a site's is that within a sphere whose radius is about 0.4 of its atom's shortest bond.", "In our tests on oxides, the gap in r²SCAN with a U missed measured ones by 0.5 eV on average, and was about as often too wide as too narrow."], "caution": "Some of these results are doubtful; see the notes after them.", "structure": {"cell": {"a": 10.82, "b": 8.95, "c": 5.498, "beta": 112.21}, "sites": [["Na", "4e", 0, 0.2001, 0.25], ["Cr", "4e", 0, 0.5743, 0.25], ["Ti", "8f", 0.2253, 0.1048, 0.8364], ["O", "8f", 0.097, 0.4163, 0.1406], ["O", "8f", 0.1502, 0.0225, 0.5033], ["O", "8f", 0.1498, 0.2887, 0.7772]], "relaxed_in": "r²SCAN+U (U = 1 eV on Cr and 1.4 eV on Ti)", "starting_structure": "a calculated one from the Open Quantum Materials Database"}, "values": {"magnetic_order": "antiferromagnetic", "kind_of_order_is_decided_in_this_method": true, "net_moment_μB_per_formula_unit": 0.0, "site_moments_μB": {"Cr": [2.42, -2.42]}, "list_of_orders": [{"order": "the ground state's order (spins opposed in none of the Cr–Cr pairs at 3.05 Å, all at 5.96 Å and all at 7.02 Å)", "energy_meV_per_magnetic_atom": -3.2}, {"order": "spins opposed in none of the Cr–Cr pairs at 3.05 Å, half at 5.96 Å and half at 7.02 Å", "energy_meV_per_magnetic_atom": -1.6}, {"order": "spins opposed in half of the Cr–Cr pairs at 3.05 Å, all at 5.96 Å and half at 7.02 Å", "energy_meV_per_magnetic_atom": -0.1}, {"order": "parallel spins", "energy_meV_per_magnetic_atom": 0}, {"order": "spins opposed in all of the Cr–Cr pairs at 3.05 Å, all at 5.96 Å and none at 7.02 Å", "energy_meV_per_magnetic_atom": 2.7}]}, "ground_state": {"method": "r²SCAN+U", "program": "dft", "energy_above_hull_meV_per_atom": 43}, "notes_on_the_results": {"notes": ["By their coarse meshes of k-points, the list's energies can be several meV off.", "Spins are parallel out to 5.50 Å, and opposed in all of the Cr–Cr pairs at 5.96 Å and in all at 7.02 Å. The spins form alternating (100) layers, 5.0 Å apart.", "This is the lowest state found from 11 collinear starts. The list's distances and energies, per Cr, are from rougher runs with fewer k-points, on the structure relaxed from parallel spins. With the full k-points, and relaxed only where that promised a gain, this state lies 3.2 meV per Cr below parallel spins. Relaxing this order promised next to no gain, so its structure is the one to which the parallel start relaxed. The list leaves out further states, from +0.4 up."]}}